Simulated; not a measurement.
{"formula": "Y3MgZn", "space_group": "Cmcm", "property": "electric field gradients and quadrupole couplings", "method": {"name": "r²SCAN", "program": "dft", "known_error": "These runs use the DFT code's usual PAW data, as the ground state did."}, "notes": ["The gradients are for atoms at rest. Vzz is the tensor's principal value of largest size. A coupling is the size of eQVzz/h, for the isotope's tabulated quadrupole moment Q (Stone, IAEA, INDC(NDS)-0833, 2021). A site's number counts its element's sites in the structure's order.", "The gradients are those of the magnetic state, whose order, uneven filling of the orbitals or slight distortion can give a site a gradient or an asymmetry that the structure's symmetry forbids. Where it makes a site's atoms differ, the largest is given. An NQR line leaves out the hyperfine field of that order, which would split it.", "The remaining notes are on the crystal's structure and ground state.", "r²SCAN can give a metal moments that are too large, or that the real one lacks, and can choose the wrong order."], "caution": "Some of these results are doubtful; see the notes after them.", "structure": {"cell": {"a": 5.164, "b": 20, "c": 5.186}, "sites": [["Y", "4c", 0, 0.0628, 0.25], ["Y", "4c", 0, 0.2493, 0.25], ["Y", "4c", 0, 0.4352, 0.25], ["Mg", "4c", 0, 0.8432, 0.25], ["Zn", "4c", 0, 0.6603, 0.25]], "relaxed_in": "r²SCAN", "starting_structure": "a calculated one from the Alexandria database"}, "values": {"sites": {"Y1": {"Vzz_1e21_V_per_m2": -1.47, "asymmetry": 0.7}, "Y2": {"Vzz_1e21_V_per_m2": -0.25, "asymmetry": 0.39}, "Y3": {"Vzz_1e21_V_per_m2": 1.48, "asymmetry": 0.59}, "Mg": {"Vzz_1e21_V_per_m2": -0.25, "asymmetry": 0.13, "isotope": "25Mg", "quadrupole_coupling_size_MHz": 1.2, "highest_NQR_line_MHz": 0.358}, "Zn": {"Vzz_1e21_V_per_m2": 0.15, "asymmetry": 0.83, "Vzz_axis": "at 47° to its shortest bond (to Y)", "isotope": "67Zn", "quadrupole_coupling_size_MHz": 0.43, "highest_NQR_line_MHz": 0.117}}}, "ground_state": {"method": "r²SCAN", "program": "dft", "energy_above_hull_meV_per_atom": 54, "magnetic_order": "antiferromagnetic"}, "notes_on_the_results": {"notes": ["At Zn, a coarser mesh of k-points changes the gradient by 12%.", "At Y1, Y2, Y3 and Mg, a coarser mesh of k-points may change the gradient by up to a quarter, or by 0.04 × 10²¹ V/m² where it is small.", "Where the asymmetry is near 1, Vzz's sign and axis say little."]}, "run_times": {"this_property": ["r²SCAN single point with electric field gradients (20 atoms, 350 k-points, spin-polarised): 5.6 min on 16 vCPUs (Intel Xeon).", "r²SCAN single point with electric field gradients on a coarser k-mesh as a check (20 atoms, 168 k-points, spin-polarised): 48 s on 16 vCPUs (Intel Xeon).", "Together these used 1.7 vCPU-hours."]}}